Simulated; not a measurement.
{"formula": "ScAl(BO3)2", "space_group": "R-3", "property": "Seebeck coefficient against doping and temperature", "of": {"carriers": "electrons"}, "method": {"name": "Boltzmann equation at a constant relaxation time, on HSE06's bands with spin–orbit coupling, as our own script fitted them to its levels and r²SCAN's", "program": "The DFT code and BoltzTraP2 26.3.1", "known_error": "In our only tests with gaps over 1 eV in r²SCAN, on three oxides and TiCoSb, whose gaps reach 2.2 eV, it fell short of all 14 measured coefficients, typically by a third."}, "notes": ["BoltzTraP2 interpolated the bands from 196 k-points that symmetry leaves distinct, and misses further points near the edges by about 1 meV.", "Each mass is that of one parabolic band with as many electrons and the same conductivity or Seebeck coefficient.", "The values without an axis are for grains of all orientations side by side.", "While one sign of carrier conducts, the coefficient depends on how the relaxation time changes with energy, and not on its length. The second set of values has scattering in proportion to the density of states, which in doped crystals missed measurements by more, nearly always falling short, and sometimes had the wrong sign.", "Doping only moves the Fermi level in the static crystal's bands, which is crude at 10²¹ per cm³. Phonon drag and polarons are left out, and whether the crystal can be so doped or so heated isn't calculated.", "The remaining notes are on the crystal's structure and ground state.", "The gap in r²SCAN is typically 20 to 30% too narrow, by our tests."], "caution": "Some of these results are doubtful; see the notes after them.", "structure": {"cell": {"a": 4.603, "c": 14.594}, "sites": [["Sc", "3a", 0, 0, 0], ["Al", "3b", 0, 0, 0.5], ["B", "6c", 0, 0, 0.2425], ["O", "18f", 0.0226, 0.3097, 0.2443]], "relaxed_in": "r²SCAN", "starting_structure": "a calculated one, made by putting other elements into a structure from the Materials Project or the Crystallography Open Database and relaxing it with the learned potential PET-OMat"}, "values": {"net_doping_per_cm3": [1e+18, 1e+19, 1e+20, 1e+21], "seebeck_coefficient_microvolt_per_K": {"300 K": [-715, -517, -321, -145], "600 K": [-805, -607, -409, -216], "900 K": [-849, -651, -453, -256]}, "seebeck_coefficient_with_scattering_by_density_of_states_microvolt_per_K": {"300 K": [-647, -449, -254, -83], "600 K": [-743, -545, -347, -158], "900 K": [-799, -600, -402, -208]}, "seebeck_coefficient_by_axis_microvolt_per_K": {"a": {"300 K": [-718, -520, -324, -149], "600 K": [-810, -611, -414, -221], "900 K": [-853, -655, -457, -260]}, "c": {"300 K": [-699, -501, -304, -122], "600 K": [-773, -575, -377, -182], "900 K": [-816, -618, -419, -222]}}, "conductivity_over_relaxation_time_1e18_per_ohm_m_s": {"300 K": [0.01, 0.1, 1.0, 9.2], "600 K": [0.0073, 0.073, 0.72, 6.7], "900 K": [0.0054, 0.054, 0.53, 5.0]}, "conductivity_over_relaxation_time_by_axis_1e18_per_ohm_m_s": {"a": {"300 K": [0.013, 0.13, 1.3, 12], "600 K": [0.0095, 0.095, 0.94, 8.8], "900 K": [0.0072, 0.071, 0.71, 6.8]}, "c": {"300 K": [0.005, 0.049, 0.48, 4.0], "600 K": [0.0028, 0.028, 0.28, 2.4], "900 K": [0.0018, 0.018, 0.18, 1.6]}}, "fermi_level_above_the_conduction_band_bottom_eV": {"300 K": [-0.15, -0.09, -0.03, 0.05], "600 K": [-0.37, -0.25, -0.13, 0.0], "900 K": [-0.61, -0.43, -0.25, -0.07]}, "conductivity_mass_in_electron_masses": {"300 K": [2.7, 2.7, 2.7, 3.1], "600 K": [3.9, 3.9, 3.9, 4.2], "900 K": [5.3, 5.3, 5.3, 5.6]}, "seebeck_mass_in_electron_masses": {"300 K": [5.6, 5.6, 5.6, 5.8], "600 K": [5.6, 5.6, 5.6, 5.5], "900 K": [5.2, 5.2, 5.2, 5.1]}, "highest_power_factor_over_relaxation_time_1e10_W_per_m_K2_s": {"300 K": 19, "600 K": 31, "900 K": 33}, "doping_at_that_power_factor_per_cm3": {"300 K": 9e+20, "600 K": 1e+21, "900 K": 1e+21}, "seebeck_coefficient_at_that_power_factor_microvolt_per_K": {"300 K": -150, "600 K": -216, "900 K": -256}, "gap_of_these_bands_eV": 6.43}, "ground_state": {"method": "r²SCAN", "program": "dft", "energy_above_hull_meV_per_atom": 2, "magnetic_order": "none"}, "notes_on_the_results": {"notes": ["The bands are r²SCAN's, corrected by a fit to HSE06's own levels at 62 k-points. Near the edges the fit misses a point that is left out of it by about 3 meV, on average.", "The bands have a gap of 6.43 eV, against a gap of 4.97 eV in r²SCAN with spin–orbit coupling.", "Within 0.3 eV of their bottom, the conduction bands have minima at the zone-boundary point k = (0, 0.5, 1) (3 valleys) and at a point near k = (0.25, 0.4, 0.6) (6 valleys, 0.25 eV higher). Here k is in the reciprocal axes of the conventional cell. Valleys with a barrier of under 15 meV between them count as one.", "The highest power factor is sought among the dopings of 10¹⁷ to 10²¹ per cm³ that give the coefficient the carriers' own sign, and leave the Fermi level within 0.5 eV of the gap. At 600 and 900 K it is still rising at one of those limits."]}, "run_times": {"this_property": ["r²SCAN+SOC single point with band energies, 3 runs (10 atoms, 100 k-points): from 8 s (bands at 37 k-points) to 12 s (bands at 78 k-points) on 16 vCPUs (AMD EPYC), summing to 31 s.", "r²SCAN+SOC single point with band energies (10 atoms, 100 k-points, bands at 14 k-points): 9 s on 4 vCPUs (AMD EPYC).", "Gaussian-process model of a hybrid's correction to the bands, 3 runs: 1 to 2 s each on 4 vCPUs (AMD EPYC), summing to 4 s.", "HSE06+SOC single point with band energies, 2 runs (10 atoms, 4×4×4 k-mesh, light settings): 49 s (bands at 28 k-points) and 50 s (bands at 20 k-points) on 16 vCPUs (AMD EPYC).", "BoltzTraP2, band interpolation and Boltzmann transport (10 atoms, 8 bands, 196 irreducible k-points): 6 s on 4 vCPUs (AMD EPYC).", "BoltzTraP2, band interpolation and search for valleys (10 atoms, 8 bands, 196 irreducible k-points): 3 s on 4 vCPUs (AMD EPYC).", "Together these used 36 vCPU-minutes."]}}